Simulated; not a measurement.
{"formula": "CsLiMoO4", "space_group": "F-43m", "property": "lattice thermal conductivity", "of": {"temperature_K": 300}, "method": {"name": "harmonic phonons by finite displacements in r²SCAN", "program": "Our DFT code for the forces and phonopy 4.13 for the interpolation, with our own scripts for the force constants and sums", "known_error": "In our tests of r²SCAN, 11 of 136 crystals with a measured structure had an imaginary mode, and in 7 crystals whose lowest mode was at 20i to 73i cm⁻¹, VASP's lay within 9 cm⁻¹ of it."}, "notes": ["The remaining notes are on the crystal's structure and ground state.", "A real form can lie above another if it is made at high pressure or temperature. DFT can also misrank two forms, as r²SCAN puts rutile above anatase, and hcp Co above bcc.", "In a wide-gap oxide of Ti, V, Nb, Ta, Mo or W, the gap in r²SCAN is typically 0 to 15% below the measured edge of absorption, by our tests."], "caution": "The crystal's structure or ground state is in some doubt; see the notes after the results.", "structure": {"cell": {"a": 8.415}, "sites": [["Cs", "4a", 0, 0, 0], ["Li", "4c", 0.25, 0.25, 0.25], ["Mo", "4b", 0.5, 0.5, 0.5], ["O", "16e", 0.379, 0.379, 0.379]], "relaxed_in": "r²SCAN", "starting_structure": "a calculated one from the Materials Project"}, "values": {"conductivity_W_per_m_K": null}, "ground_state": {"method": "r²SCAN", "program": "our DFT code", "energy_above_hull_meV_per_atom": 7, "magnetic_order": "none"}, "notes_on_the_results": {"notes": ["No conductivity was calculated, since the Boltzmann equation needs every phonon to be real.", "There are imaginary modes at 7 of the 8 wavevectors that were calculated. The lowest calculated mode is 72i cm⁻¹ at L. It has 100% of its kinetic energy on O, and moves the atoms mostly across the wavevector. O moves furthest. So the crystal would distort at 0 K, unless zero-point motion prevents it. Heat can make such a structure stable, which harmonic phonons can't show.", "The remaining notes are on the crystal's structure and ground state.", "The crystal lies 7 meV per atom above another structure of this formula, one from OQMD in space group Cc."]}, "run_times": {"this_property": ["Our DFT code, r²SCAN single point, 48 runs: from 8 s (7 atoms, 4×4×4 k-mesh) to 53 s (28 atoms, 16 k-points) on 4 vCPUs (Intel Xeon), summing to 27 min.", "Our DFT code, r²SCAN DFPT permittivity and Born charges with their ground state (7 atoms, 4×4×4 k-mesh, further k-points of its own for the field's response): 15 s on 4 vCPUs (Intel Xeon).", "phonopy, phonon spectrum and thermal properties from given force constants (7 atoms): 2 s on 4 vCPUs (AMD EPYC).", "phonopy, phonon density of states from given force constants (7 atoms): 3 s on 4 vCPUs (AMD EPYC).", "Together these used 1.8 vCPU-hours."]}}